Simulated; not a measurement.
{"formula": "Ge(SeO3)2", "space_group": "Pa-3", "property": "spin–orbit splittings at the band edges", "method": {"name": "r²SCAN with spin–orbit coupling", "program": "dft", "known_error": "In our tests on 11 semiconductors with no atom heavier than tellurium, r²SCAN's split-off energies were typically 5% under the measured ones (in Carrier and Wei, arXiv:cond-mat/0403409), while its gaps are usually too narrow, and its spin splittings have had only one test against measurement (Sakano et al., arXiv:1205.3005)."}, "notes": ["The bands, and so the gap, were made self-consistent with spin–orbit coupling, with no atom moved.", "The crystal has an inversion, which with time reversal keeps every level twofold, so no band's spins are split.", "Coordinates of k are in the reciprocal axes of the conventional cell.", "The remaining notes are on the crystal's structure and ground state.", "The gap in r²SCAN is typically 20 to 30% too narrow, by our tests."], "caution": "The crystal's structure or ground state is in some doubt; see the notes after the results.", "values": {"r²SCAN_gap_without_the_coupling_eV": 3.97, "r²SCAN_gap_with_the_coupling_eV": 3.96, "valence_top_at": "near k = (0.29, 0.29, 0.29)", "conduction_bottom_at": "Γ", "valence_spin_splitting_meV": 0, "valence_spin_splitting_coefficient_α_eV_Å": 0, "conduction_spin_splitting_meV": 0, "conduction_spin_splitting_coefficient_α_eV_Å": 0}, "measured": ["Measured on Ge(SeO3)2 (P21/c): band gap 5.27 eV (powder, optical diffuse reflectance)."], "structure": {"cell": {"a": 7.799}, "sites": [["Ge", "4a", 0, 0, 0], ["Se", "8c", 0.3297, 0.3297, 0.3297], ["O", "24d", 0.0279, 0.7384, 0.4699]], "relaxed_in": "r²SCAN", "starting_structure": "a calculated one from the Materials Project"}, "ground_state": {"method": "r²SCAN", "program": "dft", "energy_above_hull_meV_per_atom": 5, "magnetic_order": "none"}, "notes_on_the_results": {"notes": ["Without the coupling, neither edge is a threefold level that lies clear of the other bands, so no split-off energy is given.", "The remaining notes are on the crystal's structure and ground state.", "The crystal lies 5 meV per atom above another structure of this formula, one from the Materials Project in space group P2_1/c."]}, "run_times": {"this_property": ["r²SCAN+SOC single point with band energies (36 atoms, 3×3×3 k-mesh, with a search for the band edges over many further k-points): 18 s on 16 vCPUs (AMD EPYC)."]}}